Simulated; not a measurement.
{"formula": "BaSrSnSe4", "space_group": "Ama2", "property": "Mössbauer parameters", "of": {"nucleus": "119Sn"}, "method": {"name": "r²SCAN+rVV10", "program": "dft", "known_error": "In our tests its isomer shifts missed 27 measured ones by 0.12 mm/s on average, and its splittings were typically a quarter off, and too large for tin(II)."}, "notes": ["The parameters are for atoms at rest. Velocities are for the γ ray of 23.87 keV. The splitting has the sign of eQVzz, for the excited level's tabulated quadrupole moment Q of −132 mb (Stone, IAEA, INDC(NDS)-0833, 2021).", "The isomer shift is against CaSnO₃ or SnO₂, from the density at the nucleus by a straight line that is fitted to the measured shifts of 27 sites. How well it ranks similar crystals hasn't been tested.", "Spin–orbit coupling is left out, which can move the gradients at and beside Sn. In our tests it moved some heavy elements' by next to nothing, and Bi's in Bi₂Se₃ by over half.", "The remaining notes are on the crystal's structure and ground state.", "The gap in r²SCAN+rVV10 is typically 20 to 30% too narrow, by our tests.", "With spin–orbit coupling a gap in r²SCAN+rVV10 is usually too narrow, so it needn't be nearer the real one than the gap without."], "values": {"sites": {"Sn": {"isomer_shift_mm_per_s": 1.52, "quadrupole_splitting_mm_per_s": -0.27, "Vzz_1e21_V_per_m2": 3.02, "asymmetry": 0.71, "Vzz_axis": "towards a neighbouring Se"}}}, "structure": {"cell": {"a": 10.942, "b": 10.936, "c": 7.542}, "sites": [["Ba", "4a", 0, 0, 0], ["Sr", "4b", 0.25, 0.1944, 0.4575], ["Sn", "4b", 0.25, 0.2788, 0.9792], ["Se", "4b", 0.25, 0.0758, 0.8113], ["Se", "4b", 0.25, 0.4396, 0.7395], ["Se", "8c", 0.0605, 0.2785, 0.1739]], "relaxed_in": "r²SCAN+rVV10", "starting_structure": "a calculated one, made by putting other elements into a structure from the Materials Project or the Crystallography Open Database and relaxing it with the learned potential PET-OMat"}, "ground_state": {"method": "r²SCAN+rVV10", "program": "dft", "energy_above_hull_meV_per_atom": 20, "magnetic_order": "none"}, "notes_on_the_results": {"notes": ["By Löwdin's projections, Sn's valence shell holds 1.21 s and 2.08 p electrons, of which the p orbital along the axis of Vzz holds 0.68 electrons, and the two across it 0.70 each on average. These counts move charge from anions to cations, so they compare only between sites with like neighbours, and to about 0.03 electron. In our tests an imbalance of under 0.2 electron followed the gradient poorly. In a few test crystals an s electron was worth about +3.6 mm/s of shift, and a p electron −0.4."]}, "run_times": {"this_property": ["r²SCAN+rVV10 single point with electric field gradients (14 atoms, 96 k-points): 56 s on 4 vCPUs (AMD EPYC).", "r²SCAN+rVV10 single point (14 atoms, 96 k-points): 72 s on 4 vCPUs (AMD EPYC).", "Together these used 8.5 vCPU-minutes."]}}